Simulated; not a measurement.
{"formula": "MgMnGa2O6", "space_group": "R3", "property": "dielectric response", "method": {"name": "r²SCAN+U (U = 1.7 eV on Mn) finite displacements for the vibrations and the Born charges, by forces and Berry phases, and HSE06 perturbation theory for the electronic permittivity, at 0 K, in its magnetic order and averaged over that order's domains", "program": "dft", "known_error": "In our tests of this method on magnetic insulators in which HSE06 gave a value, most of them with a U, the electronic permittivity was typically 5% from the measured one (12 crystals, whose mean errors reached 10%), and the static one typically 7% (15, many measured at room temperature, whose mean errors reached 21%)."}, "notes": ["Perturbation theory here doesn't take r²SCAN with spin, so the electronic permittivity is HSE06's, on the same structure.", "The indices and the reflectance, at normal incidence, hold well below the gap and above the vibrations, and the polarisability is by Clausius and Mossotti's relation. A single permittivity is a mean over directions, and the single index and the reflectance follow from the mean electronic permittivity. The principal indices are listed lowest first, and the birefringence is their spread.", "Tensors have x along a and y in the plane of a and b, and a Born tensor is that of the atom at its site's listed position, with a row for each direction of the field. An element's sites are numbered in the structure's order.", "The listed frequencies are harmonic, at Γ and transverse, with each degenerate set given once. Stability away from Γ wasn't calculated.", "The static permittivity is for a cell that keeps its shape, so it leaves out any part from a piezoelectric strain.", "The remaining notes are on the crystal's structure and ground state.", "In our tests on oxides, the gap in r²SCAN with a U missed measured ones by 0.5 eV on average, and was about as often too wide as too narrow.", "r²SCAN+U can choose the wrong magnetic order, or give one to a crystal that really has none."], "structure": {"cell": {"a": 4.978, "c": 13.484}, "sites": [["Mg", "3a", 0, 0, 0], ["Mn", "3a", 0, 0, 0.4882], ["Ga", "3a", 0, 0, 0.2841], ["Ga", "3a", 0, 0, 0.7919], ["O", "9b", 0.0125, 0.7137, 0.3967], ["O", "9b", 0.0241, 0.3459, 0.5581]], "relaxed_in": "r²SCAN+U (U = 1.7 eV on Mn)", "starting_structure": "a calculated one from the Alexandria database"}, "values": {"static_permittivity": 12.9, "electronic_permittivity": 4.5, "ionic_permittivity": 8.35, "refractive_index": 2.12, "principal_refractive_indices": [2.09, 2.136, 2.136], "birefringence": 0.046, "reflectance_below_the_gap": 0.129, "electronic_polarisability_Å3_per_formula_unit": 12.4, "static_permittivity_tensor": [[11.7, 0, 0], [0, 11.7, 0], [0, 0, 15.2]], "electronic_permittivity_tensor": [[4.56, 0, 0], [0, 4.56, 0], [0, 0, 4.37]], "born_charges_e": [{"site": "Mg", "mean": 2.36, "tensor": [[2.27, -0.43, 0], [0.43, 2.27, 0], [0, 0, 2.55]]}, {"site": "Mn", "mean": 3.71, "tensor": [[3.86, -0.24, 0], [0.24, 3.86, 0], [0, 0, 3.4]]}, {"site": "Ga1", "mean": 3.45, "tensor": [[3.04, 0.28, 0], [-0.28, 3.04, 0], [0, 0, 4.26]]}, {"site": "Ga2", "mean": 3.2, "tensor": [[3.71, 0.26, 0], [-0.26, 3.71, 0], [0, 0, 2.17]]}, {"site": "O1", "mean": -2.03, "tensor": [[-1.97, 0.52, -0.02], [0.52, -2.05, -0.39], [-0.18, -0.4, -2.08]]}, {"site": "O2", "mean": -2.21, "tensor": [[-2.13, 0.4, 0.62], [0.31, -2.43, -0.49], [0.73, -0.53, -2.05]]}], "infrared_active_frequencies_cm-1": [182, 224, 239, 285, 321, 323, 345, 406, 423, 454, 464, 516, 524, 554, 580, 654, 655, 684], "permittivity_that_each_adds": [0.02, 0.0, 1.65, 0.76, 0.26, 1.13, 0.95, 0.1, 0.0, 0.02, 0.39, 2.21, 0.37, 0.38, 0.06, 0.03, 0.01, 0.0], "other_optical_frequencies_cm-1": [], "highest_polar_longitudinal_frequency_cm-1": 740}, "ground_state": {"method": "r²SCAN+U", "program": "dft", "energy_above_hull_meV_per_atom": 26, "magnetic_order": "antiferromagnetic"}, "notes_on_the_results": {"notes": ["Of the 8.35 that the ions add to the mean permittivity, 2.21 comes from the vibration at 516 cm⁻¹ (kinetic energy 74% O and 20% Mn), 1.65 from that at 239 cm⁻¹ (56% Ga, 29% O and 11% Mn) and 1.13 from that at 323 cm⁻¹ (63% Mg and 29% O). The polar vibrations' mean frequency, weighted by what each adds and taken over inverse squares, is 337 cm⁻¹.", "The lowest optical vibration's kinetic energy is 80% Ga and 12% Mn, and the highest one's 99% O.", "For comparison, the crystal was relaxed again and calculated wholly in PBEsol, with a U of 3.9 eV on Mn. Its volume there is 0.6% larger. Its gap on the k-mesh is then 2.38 eV. That gives a mean electronic permittivity of 5.31 and a static one of 13.6, with the lowest vibration at 179 cm⁻¹. That relaxation, and any run in PBEsol with phonons or Berry phases, count in this record's times, but not in its values."]}, "run_times": {"this_property": ["r²SCAN+U finite-difference Γ-point phonons with their ground state (20 atoms, 90 k-points, spin-polarised): 16 min on 16 vCPUs (AMD EPYC).", "r²SCAN+U single point with Berry-phase polarisation, 61 runs (20 atoms, 144 k-points, spin-polarised): 22 to 61 s each on 16 vCPUs, summing to 32 min.", "HSE06 single point (20 atoms, 24 k-points, spin-polarised): 38 s on 16 vCPUs (AMD EPYC).", "HSE06 DFPT permittivity and Born charges with their ground state (20 atoms, 24 k-points, further k-points of its own for the field's response, spin-polarised): 8.2 min on 16 vCPUs (Intel Xeon).", "PBEsol+U single point (20 atoms, 60 k-points, spin-polarised): 34 s on 4 vCPUs (AMD EPYC).", "PBEsol+U single point (20 atoms, 210 k-points, spin-polarised): 29 s on 16 vCPUs (AMD EPYC).", "PBEsol+U relaxation (20 atoms, 60 k-points, spin-polarised, 5 steps): 18 s on 16 vCPUs (AMD EPYC).", "PBEsol+U single point with band energies, 3 runs (20 atoms, 210 k-points, spin-polarised): from 37 s (bands at 30 k-points) to 54 s (bands at 193 k-points) on 16 vCPUs (AMD EPYC), summing to 2.3 min.", "PBEsol+U DFPT Γ-point phonons, permittivity and Born charges with their ground state (20 atoms, 90 k-points, further k-points of its own for the field's response, spin-polarised): 6.1 min on 16 vCPUs (AMD EPYC).", "Together these used 18 vCPU-hours."]}}